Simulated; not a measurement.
{"formula": "BaCa5Au6", "space_group": "P2/m", "property": "electric field gradients and quadrupole couplings", "method": {"name": "r²SCAN", "program": "dft", "known_error": "These runs use's own PAW data, which differ from the ground state's."}, "notes": ["The gradients are for atoms at rest. Vzz is the tensor's principal value of largest size. A coupling is the size of eQVzz/h, for the isotope's tabulated quadrupole moment Q (Stone, IAEA, INDC(NDS)-0833, 2021). A site's number counts its element's sites in the structure's order.", "Spin–orbit coupling is left out, which can move the gradients at and beside Au. In our tests it moved some heavy elements' by next to nothing, and Bi's in Bi₂Se₃ by over half."], "caution": "Some of these results are doubtful; see the notes after them.", "values": {"sites": {"Ba": {"Vzz_1e21_V_per_m2": null}, "Ca1": {"Vzz_1e21_V_per_m2": 2.08, "asymmetry": 0.24, "isotope": "43Ca", "quadrupole_coupling_size_MHz": 2.05, "highest_NQR_line_MHz": 0.438}, "Ca2": {"Vzz_1e21_V_per_m2": -1.04, "asymmetry": 0.12, "isotope": "43Ca", "quadrupole_coupling_size_MHz": 1.03, "highest_NQR_line_MHz": 0.22}, "Ca3": {"Vzz_1e21_V_per_m2": null}, "Au1": {"Vzz_1e21_V_per_m2": 9.57, "asymmetry": 0.81, "Vzz_axis": "along a", "isotope": "197Au", "quadrupole_coupling_size_MHz": 127, "highest_NQR_line_MHz": 69.9}, "Au2": {"Vzz_1e21_V_per_m2": 9.66, "asymmetry": 0.16, "Vzz_axis": "along its bonds to Ba and Ca", "isotope": "197Au", "quadrupole_coupling_size_MHz": 128, "highest_NQR_line_MHz": 64.1}}}, "structure": {"cell": {"a": 5.205, "b": 7.324, "c": 8.225, "beta": 108.1}, "sites": [["Ba", "1a", 0, 0, 0], ["Ca", "1b", 0, 0.5, 0], ["Ca", "2m", 0.3303, 0, 0.6605], ["Ca", "2n", 0.3334, 0.5, 0.6666], ["Au", "2j", 0.5, 0.2754, 0], ["Au", "4o", 0.1736, 0.2617, 0.3482]], "relaxed_in": "r²SCAN", "starting_structure": "a calculated one from the Alexandria database"}, "ground_state": {"method": "r²SCAN", "program": "dft", "energy_above_hull_meV_per_atom": 61, "magnetic_order": "none"}, "notes_on_the_results": {"notes": ["In 10²¹ V/m², Vzz comes out as +0.49 (asymmetry 0.81) at Ba and +0.2 (asymmetry 0.72) at Ca3. That isn't given as a value, since it changes much with the k-points.", "At Au1, a coarser mesh of k-points changes the gradient by 6%.", "At Au2, a coarser mesh of k-points changes the gradient by 6%.", "By Löwdin's projections in the DFT code, Au1's d orbitals hold 9.71 electrons, and dxy + dx²−y² − (dxz + dyz)/2 − dz² is +0.01, with z along the axis of Vzz; Au2's d orbitals hold 9.71 electrons, and dxy + dx²−y² − (dxz + dyz)/2 − dz² is 0.00, with z along the axis of Vzz. These counts move charge from anions to cations, so they compare only between sites with like neighbours, and to about 0.03 electron. A positive imbalance makes Vzz more positive, but uneven p orbitals, which aren't counted, often outweigh it.", "The gradient at Au1 and Au2 is less sure than the known error says. Those of linear gold(I) were 11 to 38% too small, and those of square-planar gold(III) up to 1.9 mm/s off, most of all where the measured one is near zero.", "At Ca1 and Ca2, a coarser mesh of k-points may change the gradient by up to a quarter, or by 0.04 × 10²¹ V/m² where it is small.", "Where the asymmetry is near 1, Vzz's sign and axis say little.", "The remaining notes are on the crystal's structure and ground state.", "The crystal's structure is within 0.1 Å of space group Cmmm."]}, "run_times": {"this_property": ["r²SCAN single point with electric field gradients (12 atoms, 576 k-points): 3.5 min on 4 vCPUs (Intel Xeon).", "r²SCAN single point with electric field gradients on a coarser k-mesh as a check (12 atoms, 320 k-points): 58 s on 4 vCPUs (Intel Xeon).", "r²SCAN single point (12 atoms, 320 k-points): 29 s on 16 vCPUs (AMD EPYC).", "Together these used 26 vCPU-minutes."]}}